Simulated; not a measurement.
{"material": "amorphous Hf₅₄Y₄₆ oxide", "nominal_atomic_percent": {"Hf": 19.49, "O": 63.9, "Y": 16.61}, "how_its_cells_were_made": "The learned potential PET-MAD-S 1.6 cooled 6 melts of about 97 atoms (starting temperature 4400 to 4500 K) at 98 to 860 K/ps, with its pressure corrected to DFT's, to 45% of their starting temperature, and then to 300 K in a few ps. VASP, in r²SCAN+rVV10 without spin, then relaxed each glass's atoms and volume at 0 K. Springs kept the hot anions from pairing. So fast a quench leaves more disorder than a real glass has, and the composition may really crystallise or unmix.", "cell": "Number 6 of 6. One cell's values scatter about the glass's.", "atoms_in_the_cell": {"Hf": 19, "O": 62, "Y": 16}, "structure": {"method": "A learned potential's quench, last relaxed in r²SCAN+rVV10 by our DFT code.", "cubic_cell_side_angstrom": 10.724, "positions_angstrom": {"Hf": [[2.33, 8.25, 9.69], [4.8, 10.04, 10.44], [9.5, 7.13, 3.46], [10.15, 0.45, 7.2], [1.61, 6.58, 1.32], [6.36, 5.6, 8.5], [4.3, 0.9, 5.0], [9.45, 0.65, 2.6], [6.36, 0.79, 2.07], [1.29, 9.7, 3.9], [0.07, 3.97, 2.77], [3.32, 5.6, 8.02], [8.72, 3.38, 7.62], [2.29, 0.91, 1.41], [8.31, 2.39, 10.68], [6.11, 5.84, 5.36], [7.27, 8.33, 0.81], [8.04, 8.67, 8.24], [2.56, 0.53, 8.53]], "O": [[0.61, 10.62, 2.12], [8.65, 6.98, 1.63], [5.21, 9.7, 4.59], [10.08, 2.26, 3.6], [9.01, 4.86, 3.42], [4.6, 7.05, 4.86], [1.46, 4.25, 4.08], [0.39, 4.96, 0.67], [7.12, 6.99, 7.13], [9.84, 9.12, 3.57], [10.28, 4.17, 6.68], [2.59, 6.24, 10.22], [5.81, 9.6, 1.64], [8.43, 5.18, 8.52], [2.63, 5.35, 6.17], [6.85, 6.47, 10.33], [6.47, 9.55, 7.07], [2.31, 8.55, 5.31], [2.23, 7.42, 7.85], [2.07, 8.15, 2.75], [4.66, 0.9, 8.98], [8.38, 10.07, 1.33], [8.62, 1.63, 6.54], [2.09, 10.31, 10.54], [7.59, 4.35, 6.09], [7.7, 0.4, 3.78], [7.78, 7.11, 4.6], [2.6, 1.96, 10.11], [6.58, 1.22, 0.07], [2.88, 0.15, 3.36], [3.66, 9.44, 8.77], [5.96, 1.55, 5.97], [3.25, 5.83, 2.32], [3.43, 0.12, 6.65], [9.99, 1.43, 0.66], [5.36, 1.88, 3.39], [4.74, 4.63, 9.39], [9.1, 9.37, 6.59], [7.05, 2.89, 8.89], [5.13, 5.08, 6.9], [4.32, 0.88, 1.11], [5.97, 4.48, 3.92], [3.3, 2.59, 4.99], [0.42, 6.15, 2.83], [6.46, 9.23, 9.77], [0.63, 7.93, 0.13], [3.81, 8.34, 0.47], [0.45, 10.5, 5.59], [8.46, 4.27, 0.44], [2.08, 4.08, 8.38], [5.98, 7.05, 2.0], [4.78, 7.04, 8.55], [10.69, 6.95, 5.21], [1.84, 2.82, 1.8], [0.78, 9.89, 8.46], [8.78, 10.65, 8.77], [9.76, 2.65, 9.16], [8.8, 8.32, 10.13], [7.87, 2.21, 2.07], [5.23, 4.06, 1.29], [1.08, 1.62, 7.61], [9.78, 7.35, 8.06]], "Y": [[0.58, 8.4, 6.77], [7.22, 5.07, 2.05], [9.13, 6.03, 6.44], [4.27, 8.68, 6.69], [1.6, 3.43, 6.21], [4.39, 8.36, 2.96], [4.67, 6.12, 0.37], [3.86, 3.71, 3.12], [6.6, 0.87, 7.91], [10.24, 9.96, 10.56], [7.44, 9.4, 5.06], [9.4, 6.19, 10.24], [2.11, 6.43, 4.45], [4.83, 2.68, 10.29], [7.36, 2.62, 4.59], [0.97, 3.31, 10.0]]}}, "density": {"method": "The volume that VASP's r²SCAN+rVV10 gave after the learned potential's quench.", "known_error": "It was 4% from the measured density (root mean square) in 45 oxide glasses and dense films.", "g_per_cm3": 7.82}, "thermal_conductivity": {"method": "Calculated by the harmonic theory of Allen and Feldman, in r²SCAN+rVV10 without spin, by our plane-wave PAW DFT code. That relaxed the cell's atoms again at its volume, to 0.003 eV/Å, and found its force constants by perturbation theory, at 500 eV and Γ. They were interpolated to 4×4×4 wavevectors, with the long-ranged forces of the Born charges. A mode's diffusivity sums its couplings to the others by the heat flux, and we gave that sum's delta function a Gaussian's standard deviation of 1.1 meV, which is four spacings of the lower half of the modes. The modes have Bose–Einstein statistics, and the structure is frozen at every temperature. Anharmonicity, the long free paths of sound waves, any electrons' heat and a film's interfaces are left out.", "known_error": "It usually reads low, and it failed its check on films. For about 55 bulk oxide glasses at room temperature, it gave a median 0.8 of the measured value, and 0.65 to 1.1 for eight in ten. About a quarter of those were measured as diffusivities, which we multiplied by our own heat capacities. For 19 oxide and nitride films the median was 0.8 too, but that range was 0.5 to 1.6, and it predicted the changes between one laboratory's films no better than assuming none. In–Zn and In–Ga–Zn oxides read 0.45 to 0.75, and no oxide of Hf or Zr could be checked. Other temperatures are nearly unchecked, and the cold values can be much lower still, as Si₃N₄'s was at 100 K.", "at_300_k_w_per_m_k": 0.901, "along_x_y_and_z_at_300_k_w_per_m_k": [0.862, 0.922, 0.92], "by_temperature_w_per_m_k": {"100 K": 0.455, "150 K": 0.629, "200 K": 0.754, "250 K": 0.841, "300 K": 0.901, "400 K": 0.974, "500 K": 1.01, "600 K": 1.04}}, "dielectric_response": {"method": "Perturbation theory in r²SCAN+rVV10 by our DFT code, on a shifted 2×2×2 mesh, with the ions' part from the harmonic modes at Γ. One soft mode can dominate that part in a cell.", "known_error": "These weren't themselves checked against measurements. In 356 oxide cells both constants were a median 2% above those of a method in VASP, whose static constant erred by about 25% against measured oxides. That one was 1.6 to 1.8 times too high for five of nine films with much La or Zr, and only 0.4 to 0.6 of the four highest measured constants, those of Nb₂O₅, SrTa₂O₆, LaLuO₃ and a bismuth borate.", "electronic_dielectric_constant": 4.3, "static_dielectric_constant": 21.3, "mean_born_charges_e": {"Hf": 4.87, "O": -2.49, "Y": 3.86}}, "notes_on_the_results": {"remarks": ["2 of the 6 melts showed Bragg peaks at first, and ended amorphous only when cooled again, faster."]}, "run_times": ["r²SCAN+rVV10 relaxation, perturbation theory with a field and Allen–Feldman sums in our DFT code (97 atoms): 722 s on 16 vCPUs (AMD EPYC)."]}